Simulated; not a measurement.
{"formula": "Mg3Hf2Ni2", "space_group": "Cmmm", "property": "plasma frequency and Fermi velocity", "method": {"name": "r²SCAN", "program": "The DFT code and BoltzTraP2 26.3.1", "known_error": "In our tests on 28 metals, its plasma frequencies missed the measured ones by 13% in the median and were mostly too high, most of all in the magnets Fe and FeSn, at 1.7 and 2.6 times the measured."}, "notes": ["BoltzTraP2 interpolated the bands from 702 irreducible k-points. The sums over the Fermi surface are at 300 K, without spin–orbit coupling. The plasma frequency is Drude's, unscreened. All electrons are taken to have one mean free path λ, which isn't calculated. Correlations that make electrons heavier are left out."], "structure": {"cell": {"a": 3.973, "b": 20.35, "c": 3.252}, "sites": [["Mg", "2a", 0, 0, 0], ["Mg", "4j", 0, 0.4161, 0.5], ["Hf", "4i", 0, 0.1837, 0], ["Ni", "4j", 0, 0.2881, 0.5]], "relaxed_in": "r²SCAN", "starting_structure": "a calculated one, made by putting other elements into a structure from the Materials Project or the Crystallography Open Database and relaxing it with the learned potential PET-OMat"}, "values": {"plasma_frequency_eV": 4.06, "rms_fermi_velocity_1e5_m_per_s": 5.44, "resistivity_times_mean_free_path_1e-16_ohm_m2": 17.3, "lowest_plasma_frequency_eV": 2.77, "highest_plasma_frequency_eV": 4.63, "resistivity_times_mean_free_path_along_best_axis_1e-16_ohm_m2": 13.5, "resistivity_times_mean_free_path_along_worst_axis_1e-16_ohm_m2": 32.0}, "ground_state": {"method": "r²SCAN", "program": "dft", "energy_above_hull_meV_per_atom": 29, "magnetic_order": "none"}, "notes_on_the_results": {"notes": ["The plasma frequency is 4.63 eV along c, 4.50 along a and 2.77 along b, with a root mean square of 4.06. On their own k-mesh, these sums have 0.40 states per eV and atom at the Fermi level.", "The resistivity times λ is 13.5 × 10⁻¹⁶ Ω m² along c, 14.7 along a and 32.0 along b, with a harmonic mean of 17.3."]}, "run_times": {"this_property": ["r²SCAN single point with band energies (7 atoms, 320 k-points, bands at 108 k-points): 20 s on 4 vCPUs (AMD EPYC).", "r²SCAN single point with band energies, 4 runs (7 atoms, 320 k-points): from 12 s (bands at 292 k-points) to 18 s (bands at 702 k-points) on 16 vCPUs (AMD EPYC), summing to 58 s.", "BoltzTraP2, band interpolation and Boltzmann transport, 3 runs (7 atoms, 7 bands): from 5 s (292 irreducible k-points) to 7 s (702 irreducible k-points) on 4 vCPUs (Intel Xeon), summing to 18 s.", "Together these used 18 vCPU-minutes."]}}